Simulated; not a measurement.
{"series": "Wet etching by H₃PO₄, with 3 further water molecules: Si(OH)₃ bound to another Si through O", "what_changes": "the group that leaves", "about": "These values are gathered from the members' own records, and the series may have further members that aren't given here. A pair of members is compared in the methods that have both. The methods disagree on it if two put it in opposite orders, each by more than any stated margin, and it's otherwise too close to tell if one is within that margin. Signs are counted likewise. A percentage is null where the mean size is within the margin. Agreement between methods doesn't show that they're right.", "quantities": [{"quantity": "the free-energy barrier at 25 °C, in kJ/mol, as the largest rise from the separate reactants, their complex or an intermediate", "methods_and_checks": ["Each cluster is a free molecule, whose name gives the bond that breaks after a dash, or as atoms 1 and 2 of its SMILES, and one step's rate isn't a film's etch rate. The functionals' values are def2-TZVPD single points by PySCF 2.15.1, in SMD water unless another continuum is named, on B3LYP-D4's structures, which a learned potential proposed, and with B3LYP-D4's vibrations. Any CCSD(T) is Psi4 1.11's DLPNO, with MP2's correction to the basis limit and ωB97M-V's solvation. The separate reactants are the cluster alone, and the etchant with its waters, each at 1 mol/L but for water, which is pure. Every method's barrier is along the path whose top is the lowest found by ωB97M-V, though it may start from a minimum beside that path, and every method's highest free energy is on that same path, which needn't be the lowest by the other methods. These calculations missed their check against measurements. ωB97M-V's barriers are 13 kJ/mol (17%) off on average for molecules in water, and order 49 of 53 clearly different pairs rightly, but its differences are about as far off as the measured ones are large. Against films' etch rates it's 27 kJ/mol (30%) off for Si, Ge and their compounds, and 44 (54%) too low for metals' oxides. It orders only 24 of 35 clear pairs of films rightly, and wrongly makes nitride faster than silica in dilute HF, and Ge slower than Si in H₂O₂."], "members": [{"member": "Si(OH)₃–OSiH₃", "note": "Associative.", "ωB97M-V": 69.3, "PBE0-D3(BJ)": 68.3, "r²SCAN-D4": 65.6, "LC-ωPBE-D3(BJ)": 70.4, "CCSD(T)": 77.3, "ωB97M-V in C-PCM": 70.9}, {"member": "Si(OH)₃–OSi(CH₃)₃", "note": "Associative.", "ωB97M-V": 78.4, "PBE0-D3(BJ)": 73.3, "r²SCAN-D4": 69.4, "LC-ωPBE-D3(BJ)": 73.5, "ωB97M-V in C-PCM": 80.9}, {"member": "Si(OH)₃–OSi(NH₂)₃", "note": "Associative.", "ωB97M-V": 66.1, "PBE0-D3(BJ)": 70.2, "r²SCAN-D4": 63.1, "LC-ωPBE-D3(BJ)": 61.7, "ωB97M-V in C-PCM": 71.1}, {"member": "Si(OH)₃–OSi(OH)₃", "note": "Associative.", "ωB97M-V": 74.7, "PBE0-D3(BJ)": 79.2, "r²SCAN-D4": 76.6, "LC-ωPBE-D3(BJ)": 73.6, "ωB97M-V in C-PCM": 72.4}, {"member": "Si(OH)₃–OSi(OSiH₃)₃", "note": "Associative.", "ωB97M-V": 64.2, "LC-ωPBE-D3(BJ)": 69.0, "ωB97M-V in C-PCM": 62.4}, {"member": "Si(OH)₃–OSi(OH)₂F", "note": "Associative.", "ωB97M-V": 72.0, "PBE0-D3(BJ)": 70.0, "r²SCAN-D4": 65.8, "LC-ωPBE-D3(BJ)": 67.3, "ωB97M-V in C-PCM": 74.5}, {"member": "Si(OH)₃–OSiF₃", "note": "Associative.", "ωB97M-V": 71.1, "PBE0-D3(BJ)": 64.0, "r²SCAN-D4": 60.4, "LC-ωPBE-D3(BJ)": 69.1, "ωB97M-V in C-PCM": 67.3}]}, {"quantity": "the path's highest free energy above the separate reactants at 25 °C, in kJ/mol", "methods_and_checks": ["Each cluster is a free molecule, whose name gives the bond that breaks after a dash, or as atoms 1 and 2 of its SMILES, and one step's rate isn't a film's etch rate. The functionals' values are def2-TZVPD single points by PySCF 2.15.1, in SMD water unless another continuum is named, on B3LYP-D4's structures, which a learned potential proposed, and with B3LYP-D4's vibrations. Any CCSD(T) is Psi4 1.11's DLPNO, with MP2's correction to the basis limit and ωB97M-V's solvation. The separate reactants are the cluster alone, and the etchant with its waters, each at 1 mol/L but for water, which is pure. Every method's barrier is along the path whose top is the lowest found by ωB97M-V, though it may start from a minimum beside that path, and every method's highest free energy is on that same path, which needn't be the lowest by the other methods. These calculations missed their check against measurements. ωB97M-V's barriers are 13 kJ/mol (17%) off on average for molecules in water, and order 49 of 53 clearly different pairs rightly, but its differences are about as far off as the measured ones are large. Against films' etch rates it's 27 kJ/mol (30%) off for Si, Ge and their compounds, and 44 (54%) too low for metals' oxides. It orders only 24 of 35 clear pairs of films rightly, and wrongly makes nitride faster than silica in dilute HF, and Ge slower than Si in H₂O₂."], "members": [{"member": "Si(OH)₃–OSiH₃", "ωB97M-V": 69.3, "PBE0-D3(BJ)": 68.3, "r²SCAN-D4": 65.6, "LC-ωPBE-D3(BJ)": 70.4, "CCSD(T)": 77.3, "ωB97M-V in C-PCM": 70.9}, {"member": "Si(OH)₃–OSi(CH₃)₃", "ωB97M-V": 78.4, "PBE0-D3(BJ)": 73.3, "r²SCAN-D4": 69.4, "LC-ωPBE-D3(BJ)": 73.5, "ωB97M-V in C-PCM": 80.9}, {"member": "Si(OH)₃–OSi(NH₂)₃", "ωB97M-V": 43.0, "PBE0-D3(BJ)": 37.6, "r²SCAN-D4": 29.3, "LC-ωPBE-D3(BJ)": 36.2, "ωB97M-V in C-PCM": 45.6}, {"member": "Si(OH)₃–OSi(OH)₃", "ωB97M-V": 74.7, "PBE0-D3(BJ)": 72.1, "r²SCAN-D4": 67.2, "LC-ωPBE-D3(BJ)": 73.6, "ωB97M-V in C-PCM": 69.2}, {"member": "Si(OH)₃–OSi(OSiH₃)₃", "ωB97M-V": 64.2, "LC-ωPBE-D3(BJ)": 69.0, "ωB97M-V in C-PCM": 62.4}, {"member": "Si(OH)₃–OSi(OH)₂F", "ωB97M-V": 72.0, "PBE0-D3(BJ)": 64.5, "r²SCAN-D4": 59.2, "LC-ωPBE-D3(BJ)": 67.3, "ωB97M-V in C-PCM": 74.5}, {"member": "Si(OH)₃–OSiF₃", "ωB97M-V": 71.1, "PBE0-D3(BJ)": 64.0, "r²SCAN-D4": 60.4, "LC-ωPBE-D3(BJ)": 69.1, "ωB97M-V in C-PCM": 67.3}]}, {"quantity": "the free energy of the whole reaction with the neutral reagent, between separate molecules with no explicit water at 25 °C, in kJ/mol", "methods_and_checks": ["Each cluster is a free molecule, whose name gives the bond that breaks after a dash, or as atoms 1 and 2 of its SMILES, and one step's rate isn't a film's etch rate. The functionals' values are def2-TZVPD single points by PySCF 2.15.1, in SMD water unless another continuum is named, on B3LYP-D4's structures, which a learned potential proposed, and with B3LYP-D4's vibrations. Any CCSD(T) is Psi4 1.11's DLPNO, with MP2's correction to the basis limit and ωB97M-V's solvation. The separate reactants are the cluster alone, and the etchant with its waters, each at 1 mol/L but for water, which is pure.", "Against eight measured equilibria, ωB97M-V's net reactions are 28 kJ/mol (109%) too favourable for the four in which HF replaces a borate's OH, and 6 (47%) off on average for the rest."], "members": [{"member": "Si(OH)₃–OSiH₃", "ωB97M-V": 12.1, "PBE0-D3(BJ)": 12.0, "r²SCAN-D4": 12.3, "LC-ωPBE-D3(BJ)": 12.2, "CCSD(T)": 12.9, "ωB97M-V in C-PCM": 11.0}, {"member": "Si(OH)₃–OSi(CH₃)₃", "ωB97M-V": 13.1, "PBE0-D3(BJ)": 13.3, "r²SCAN-D4": 12.9, "LC-ωPBE-D3(BJ)": 14.1, "CCSD(T)": 12.6, "ωB97M-V in C-PCM": 11.4}, {"member": "Si(OH)₃–OSi(NH₂)₃", "ωB97M-V": 13.4, "PBE0-D3(BJ)": 16.6, "r²SCAN-D4": 16.0, "LC-ωPBE-D3(BJ)": 15.1, "CCSD(T)": 12.0, "ωB97M-V in C-PCM": 11.0}, {"member": "Si(OH)₃–OSi(OH)₃", "ωB97M-V": 7.5, "PBE0-D3(BJ)": 7.2, "r²SCAN-D4": 7.6, "LC-ωPBE-D3(BJ)": 7.4, "CCSD(T)": 7.5, "ωB97M-V in C-PCM": 6.6}, {"member": "Si(OH)₃–OSi(OSiH₃)₃", "ωB97M-V": 12.0, "PBE0-D3(BJ)": 11.4, "r²SCAN-D4": 12.0, "LC-ωPBE-D3(BJ)": 13.4, "CCSD(T)": 9.4, "ωB97M-V in C-PCM": 9.0}, {"member": "Si(OH)₃–OSi(OH)₂F", "ωB97M-V": 9.3, "PBE0-D3(BJ)": 9.2, "r²SCAN-D4": 9.9, "LC-ωPBE-D3(BJ)": 9.2, "CCSD(T)": 9.6, "ωB97M-V in C-PCM": 8.5}, {"member": "Si(OH)₃–OSiF₃", "ωB97M-V": 6.7, "PBE0-D3(BJ)": 6.8, "r²SCAN-D4": 7.5, "LC-ωPBE-D3(BJ)": 6.6, "CCSD(T)": 7.2, "ωB97M-V in C-PCM": 6.2}], "agreement": {"margin": 4.0, "all methods": {"on_each_member's_sign": {"agree": 7, "disagree": 0}, "on_each_pair's_order": {"agree": 6, "disagree": 0, "too_close_to_tell": 15}}, "PBE0-D3(BJ) against ωB97M-V": {"on_each_member's_sign": {"agree": 7, "disagree": 0}, "on_each_pair's_order": {"agree": 9, "disagree": 0, "too_close_to_tell": 12}, "mean_difference": 0.343, "mean_absolute_difference_as_percent_of_the_mean_size": 6.2, "mean_absolute_difference_in_changes_between_members_as_percent_of_their_mean_size": null}, "r²SCAN-D4 against ωB97M-V": {"on_each_member's_sign": {"agree": 7, "disagree": 0}, "on_each_pair's_order": {"agree": 9, "disagree": 0, "too_close_to_tell": 12}, "mean_difference": 0.586, "mean_absolute_difference_as_percent_of_the_mean_size": 6.1, "mean_absolute_difference_in_changes_between_members_as_percent_of_their_mean_size": null}, "LC-ωPBE-D3(BJ) against ωB97M-V": {"on_each_member's_sign": {"agree": 7, "disagree": 0}, "on_each_pair's_order": {"agree": 9, "disagree": 0, "too_close_to_tell": 12}, "mean_difference": 0.557, "mean_absolute_difference_as_percent_of_the_mean_size": 6.1, "mean_absolute_difference_in_changes_between_members_as_percent_of_their_mean_size": null}, "CCSD(T) against ωB97M-V": {"on_each_member's_sign": {"agree": 7, "disagree": 0}, "on_each_pair's_order": {"agree": 6, "disagree": 0, "too_close_to_tell": 15}, "mean_difference": -0.414, "mean_absolute_difference_as_percent_of_the_mean_size": 8.2, "mean_absolute_difference_in_changes_between_members_as_percent_of_their_mean_size": null}, "ωB97M-V in C-PCM against ωB97M-V": {"on_each_member's_sign": {"agree": 7, "disagree": 0}, "on_each_pair's_order": {"agree": 6, "disagree": 0, "too_close_to_tell": 15}, "mean_difference": -1.49, "mean_absolute_difference_as_percent_of_the_mean_size": 14.0, "mean_absolute_difference_in_changes_between_members_as_percent_of_their_mean_size": null}}}]}